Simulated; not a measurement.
{"formula": "Ca3Hf3MoN8", "space_group": "R-3m", "property": "electric field gradients and quadrupole couplings", "method": {"name": "r²SCAN", "program": "dft", "known_error": "In our tests on 74 crystals, 83 quadrupole couplings of various elements lay typically 10% from the measured ones, and within 25% four times in five, though small ones can be far off."}, "notes": ["The gradients are for atoms at rest. Vzz is the tensor's principal value of largest size. A coupling is the size of eQVzz/h, for the isotope's tabulated quadrupole moment Q (Stone, IAEA, INDC(NDS)-0833, 2021). A site's number counts its element's sites in the structure's order.", "Spin–orbit coupling is left out, which can move the gradients at and beside Hf. In our tests it moved some heavy elements' by next to nothing, and Bi's in Bi₂Se₃ by over half."], "caution": "Some of these results are doubtful; see the notes after them.", "structure": {"cell": {"a": 6.405, "c": 16.821}, "sites": [["Ca", "9d", 0.5, 0, 0.5], ["Hf", "9e", 0.5, 0, 0], ["Mo", "3a", 0, 0, 0], ["N", "6c", 0, 0, 0.2626], ["N", "18h", 0.1563, 0.8437, 0.0664]], "relaxed_in": "r²SCAN", "starting_structure": "a calculated one from the Alexandria database"}, "values": {"sites": {"Ca": {"Vzz_1e21_V_per_m2": -3.13, "asymmetry": 0.14, "isotope": "43Ca", "quadrupole_coupling_size_MHz": 3.09, "highest_NQR_line_MHz": 0.66}, "Hf": {"Vzz_1e21_V_per_m2": -9.46, "asymmetry": 0.96, "isotope": "177Hf", "quadrupole_coupling_size_MHz": 770, "highest_NQR_line_MHz": 149}, "Mo": {"Vzz_1e21_V_per_m2": 1.44, "asymmetry": 0.0, "isotope": "95Mo", "quadrupole_coupling_size_MHz": 0.768, "highest_NQR_line_MHz": 0.23}, "N1": {"Vzz_1e21_V_per_m2": 0.65, "asymmetry": 0.0, "Vzz_axis": "along c", "isotope": "14N", "quadrupole_coupling_size_MHz": 0.323, "highest_NQR_line_MHz": 0.242}, "N2": {"Vzz_1e21_V_per_m2": 0.45, "asymmetry": 0.85, "Vzz_axis": "at 62° to its shortest bond (to Mo)", "isotope": "14N", "quadrupole_coupling_size_MHz": 0.22, "highest_NQR_line_MHz": 0.212}}}, "ground_state": {"method": "r²SCAN", "program": "dft", "energy_above_hull_meV_per_atom": 85, "magnetic_order": "none"}, "notes_on_the_results": {"notes": ["By Löwdin's projections, N1's p orbital along the axis of Vzz holds 1.42 electrons, and the two across it 1.45 each on average; N2's p orbital along the axis of Vzz holds 1.40 electrons, and the two across it 1.42 each on average. These counts move charge from anions to cations, so they compare only between sites with like neighbours, and to about 0.03 electron. In our tests an imbalance of under 0.2 electron followed the gradient poorly.", "Where the asymmetry is near 1, Vzz's sign and axis say little.", "The remaining notes are on the crystal's structure and ground state.", "At its size, the gap in r²SCAN is typically 20 to 40% too narrow, by our tests, and can be under half the real one."]}, "run_times": {"this_property": ["r²SCAN single point with electric field gradients (15 atoms, 6×6×6 k-mesh): 18 s on 4 vCPUs (AMD EPYC).", "r²SCAN single point (15 atoms, 6×6×6 k-mesh): 25 s on 4 vCPUs (AMD EPYC).", "Together these used 2.9 vCPU-minutes."]}}